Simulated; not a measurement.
{"molecule": "ZnMePh", "what": "The cross section and rate for the ionisation of methyl(phenyl)zinc by electrons, with its polarisability, in the gas", "formula": "C7H8Zn", "ligands": {"Me": "methyl", "Ph": "phenyl"}, "about": "Each species is calculated as one molecule in vacuum, in its lowest form found. Molecules are chosen to fill series, and some have never been made.", "series": ["The ions of MMePh, in the gas", "The ions of ZnPhX, in the gas", "The ions of ZnMeX, in the gas", "The ions of ZnMe₂₋ₙPhₙ, in the gas"], "method": {"structure": "The lowest form found of the neutral, a singlet, from starts that the learned potential OrbMol-v2 proposed. It was relaxed in ωB97X-D3(BJ), in PySCF.", "cross_section": "The binary-encounter-Bethe (BEB) model of Kim and Rudd (Phys. Rev. A 50, 3954), a formula with no fitted constant, on the binding and kinetic energies of Hartree–Fock orbitals from PySCF 2.15.1. Those are in def2-TZVP. The level with the largest share (100%) of the orbital that ωB97X-D3(BJ)'s ion lacks is moved to ωB97M-V's vertical ionisation energy, as is any that lies above that, and the others keep Hartree–Fock's energies, which are often too deep. The rates depend strongly on those levels, so they're rougher than the peak. It's the total over all the ions that a collision gives, but leaves out excitation followed by autoionisation. Orbitals of like energies are listed together. Atoms beyond Ne have that basis uncontracted, and SBKJC core potentials, after Huo and Kim (Chem. Phys. Lett. 319, 576). Ionisation from those cores is left out.", "on_G₀W₀'s_levels": "The same sum, on ωB97X-D3(BJ)'s orbitals in that basis, with their binding energies from PySCF's G₀W₀ (density-fitted, by analytic continuation), and with no level moved. Each estimates a band of the photoelectron spectrum, without spin–orbit coupling, though beyond about 20 eV a real band often breaks up into satellites. Levels that DFT puts deeper than 40 eV only keep DFT's energies, and are marked so. A level's make-up is Löwdin's, in the free atoms' orbitals.", "dipole_and_polarisability": "ωB97M-V without its VV10 term, in PySCF, with all electrons in x2c-TZVPPall and diffuse functions. The polarisability is the electronic part alone, from the dipole in small static fields."}, "checks_against_measurements": ["On 13 measured peak cross sections of main-group molecules (etchants, CO2 and halides of Si, Ga, Ge and Sn), BEB on Hartree–Fock's levels is off by a mean of 1.54 Å² (20.6%), and it misses the limits that were set beforehand (20% in values, 50% in their differences, and 85% of those with the right sign). Its mean signed error is -9.8%, and its largest is 3.71 Å². Its differences between related molecules are 38% off, and 10 of the 11 that are clearly not zero have the right sign. On those 13, BEB on G₀W₀'s levels is off by 22.7%, and misses the limits too. On 7 more (alcohols, oxides of nitrogen and C2H2), which are too few to judge, the two are off by 12.5% and 20.6%, or 16.1% and 19.5% with a rough value for SiMe4.", "The rates, and the cross sections away from the peak, aren't checked.", "On 240 measured photoelectron bands up to 20 eV, of 50 small closed-shell molecules with no metal (matched in order), G₀W₀ is off by a mean of 0.24 eV (1.6%) and at most 1.0 eV, which passes the limit of 3% that was set beforehand. On 58 measured first bands of closed shells, many with heavy atoms, G₀W₀ is off by a mean of 0.15 eV (1.3%) and at most 0.5 eV, which passes the limit of 3% that was set beforehand. Radicals' aren't checked.", "On 16 measured polarisabilities (of hydrides, halides, three metallocenes and OsO4), ωB97M-V is off by a mean of 0.31 Å³ (3.6%), which passes the limit of 6% that was set beforehand, as do its trends. It had no case like this one, so this counts as unchecked."], "vertical_ionisation_energy_eV": {"ωB97M-V": 8.89, "PBE0-D3(BJ)": 8.82, "r²SCAN-D4": 8.68, "B2GP-PLYP-D3(BJ)": 8.96, "CCSD(T)": 9.05}, "Hartree–Fock_orbitals_[binding_eV,kinetic_eV,electrons]": [[8.9, 28.0, 4, "moved to the ionisation energy"], [10.1, 34.9, 2], [11.7, 37.4, 2], [13.1, 37.8, 2], [13.3, 24.4, 2], [14.3, 28.4, 4], [14.7, 36.8, 2], [15.6, 32.2, 2], [16.5, 41.4, 2], [16.7, 36.3, 2], [18.7, 31.2, 2], [20.8, 222.9, 2], [21.3, 284.5, 4], [21.4, 302.4, 4], [22.0, 77.1, 2], [22.1, 63.9, 2], [24.7, 44.5, 2], [27.2, 42.8, 4], [30.9, 39.1, 2], [105.9, 151.2, 6], [158.2, 79.2, 2], [305.3, 435.9, 14]], "BEB_cross_section_Å²": {"10 eV": 0.426, "12 eV": 1.44, "15 eV": 3.36, "20 eV": 7.19, "30 eV": 12.7, "50 eV": 17.4, "70 eV": 18.4, "100 eV": 18.0, "200 eV": 14.5, "500 eV": 8.78, "1000 eV": 5.44}, "its_peak": {"eV": 74, "Å²": 18.4}, "BEB_rate_coefficient_for_Maxwellian_electrons_m³_per_s": {"kT = 2 eV": {"value": 7.1e-16, "with_the_methods'_highest_and_lowest_ionisation_energies": [6.6e-16, 7.9e-16]}, "kT = 3 eV": {"value": 4.9e-15, "with_the_methods'_highest_and_lowest_ionisation_energies": [4.6e-15, 5.2e-15]}, "kT = 5 eV": {"value": 2.8e-14, "with_the_methods'_highest_and_lowest_ionisation_energies": [2.7e-14, 2.9e-14]}, "kT = 10 eV": {"value": 1.3e-13, "with_the_methods'_highest_and_lowest_ionisation_energies": [1.3e-13, 1.4e-13]}}, "on_G₀W₀'s_levels": {"G₀W₀_levels_[binding_eV,kinetic_eV,electrons,make-up]": [[9.0, 31.0, 4, "98% C 2p"], [9.5, 37.1, 2, "84% C 2p"], [11.2, 42.8, 2, "59% C 2p, 28% Zn 4s"], [11.9, 39.2, 2, "69% C 2p, 29% H 1s"], [12.4, 31.1, 2, "90% C 2p"], [13.4, 44.7, 2, "67% C 2p, 21% H 1s"], [13.5, 32.9, 2, "61% C 2p, 34% H 1s"], [13.5, 38.4, 2, "56% C 2p, 38% H 1s"], [14.2, 33.2, 2, "72% C 2p, 25% H 1s"], [14.6, 51.0, 2, "91% C 2p"], [15.2, 46.4, 2, "44% C 2p, 35% H 1s"], [16.4, 211.8, 2, "67% Zn 3d"], [16.7, 290.7, 8, "95% Zn 3d"], [17.1, 74.0, 2, "52% C 2p, 20% H 1s"], [19.2, 42.8, 4, "52% C 2p, 30% C 2s"], [21.7, 37.7, 2, "53% C 2s, 40% H 1s"], [23.2, 43.3, 4, "60% C 2s, 28% C 2p"], [26.0, 39.7, 2, "72% C 2s"], [90.3, 150.6, 6, "100% Zn 3p", "DFT's"], [137.6, 78.8, 2, "99% Zn 3s", "DFT's"], [279.4, 435.4, 14, "99% C 1s", "DFT's"]], "BEB_cross_section_Å²": {"10 eV": 0.421, "12 eV": 1.49, "15 eV": 3.81, "20 eV": 8.11, "30 eV": 14.3, "50 eV": 19.3, "70 eV": 20.4, "100 eV": 19.9, "200 eV": 16.2, "500 eV": 9.85, "1000 eV": 6.11}, "its_peak": {"eV": 74, "Å²": 20.4}, "BEB_rate_coefficient_for_Maxwellian_electrons_m³_per_s": {"kT = 2 eV": 7.6e-16, "kT = 3 eV": 5.3e-15, "kT = 5 eV": 3.1e-14, "kT = 10 eV": 1.5e-13}, "agreement": "Its first level, at 8.97 eV, is 1% above ωB97M-V's vertical ionisation energy. Its peak is 11% above that on Hartree–Fock's levels, and its rate at kT = 3 eV is 10% above theirs."}, "in_ωB97M-V": {"dipole_moment_D": 0.19, "mean_polarisability_Å³": 16.2}, "atoms_in_ωB97X-D3(BJ)_Å": "Zn 0.000 0.000 0.000; C 0.359 1.731 0.798; H 0.063 1.753 1.859; H -0.196 2.532 0.282; H 1.431 1.982 0.746; C -0.895 -1.849 -2.092; C -1.154 -3.095 -2.668; C -0.881 -4.264 -1.956; C -0.343 -4.178 -0.671; C -0.087 -2.927 -0.103; C -0.357 -1.731 -0.795; H -1.121 -0.950 -2.678; H -1.572 -3.154 -3.678; H -1.085 -5.241 -2.403; H -0.123 -5.090 -0.107; H 0.334 -2.894 0.909", "run_times": ["ωB97X-D3(BJ) relaxations of a neutral species, with its vibrations, and its single points in four functionals and with spin–orbit coupling, and its ions at that structure, its Hartree–Fock orbitals and its dipole in small fields, in PySCF (16 atoms): 515 s on 8 vCPUs (AMD EPYC).", "ωB97X-D3(BJ) single points of a neutral and its cation, with the neutral's Hartree–Fock orbitals and G0W0 levels, in PySCF (16 atoms): 147 s on 8 vCPUs (AMD EPYC)."]}